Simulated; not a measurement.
{"formula": "Fe2B2O5", "space_group": "P-1", "property": "relaxed structure and ground state", "method": {"name": "LDA", "program": "dft", "in_general": "The crystal is relaxed with density functional theory in a plane-wave PAW code, using LDA, the local density approximation, with spin. DFT starts from a learned potential's guess (PET-MAD or PET-OMat) where that lies near the starting structure, and from the starting structure too where the guess goes far. A few collinear magnetic orders are tried wherever a moment survives, and the relaxation keeps the starting symmetry unless such an order lowers it. All this is at 0 K, for perfectly ordered crystals, without zero-point energy, spin–orbit coupling, a Hubbard U or long-range dispersion forces.", "caveats": ["Its PAW files were made for PBE, and in tests two programs' LDA formation energies typically differed by 0.01 eV per atom, and by 0.02 in oxides."]}, "values": {"volume_Å3_per_atom": 9.06, "density_g_per_cm3": 4.35, "formation_energy_eV_per_atom": -1.88, "band_gap_eV": 0.16, "least_direct_gap_eV": 0.32, "magnetic_order": "antiferromagnetic", "net_spin_moment_μB_per_formula_unit": 0.0, "largest_atomic_spin_moment_μB": 3.28}, "structure": {"cell": {"a": 3.003, "b": 6.399, "c": 8.715, "alpha": 102.37, "beta": 88.17, "gamma": 94.53}, "sites": [["Fe", "2i", 0.2092, 0.3701, 0.1166], ["Fe", "2i", 0.2274, 0.7851, 0.679], ["B", "2i", 0.3178, 0.3048, 0.6301], ["B", "2i", 0.3444, 0.8681, 0.165], ["O", "2i", 0.2486, 0.0716, 0.1604], ["O", "2i", 0.2422, 0.27, 0.4762], ["O", "2i", 0.283, 0.4988, 0.7312], ["O", "2i", 0.2649, 0.6888, 0.0523], ["O", "2i", 0.4503, 0.1379, 0.694]], "relaxed_in": "LDA", "starting_structure": "a calculated one from the Materials Project", "before_relaxation": {"space_group": "P-1", "cell": {"a": 3.212, "b": 6.18, "c": 9.302, "alpha": 104.31, "beta": 90.26, "gamma": 91.57}, "sites": [["Fe", "2i", 0.241, 0.363, 0.1009], ["Fe", "2i", 0.2489, 0.7955, 0.6412], ["B", "2i", 0.3022, 0.3229, 0.6447], ["B", "2i", 0.3427, 0.8731, 0.1682], ["O", "2i", 0.2337, 0.0867, 0.178], ["O", "2i", 0.2376, 0.2768, 0.4969], ["O", "2i", 0.2536, 0.527, 0.7396], ["O", "2i", 0.2562, 0.6892, 0.0566], ["O", "2i", 0.4327, 0.1441, 0.703]]}}, "notes_on_the_results": {"notes": ["Relaxed Fe₂B₂O₅: space group P-1, 18 atoms in the primitive cell, 9.06 Å³ per atom, 4.35 g/cm³", "Neighbours: Fe1 and Fe2 have 6 O at 1.94 to 2.28 Å and 1 Fe at 2.51 Å [FeO₆ octahedron, uneven bonds, angles 62 to 105°]. B1 and B2 have 3 O at 1.34 to 1.40 Å. O1, O3 and O4 have 1 B at 1.35 to 1.37 Å and 3 Fe at 2.00 to 2.22 Å. O2 has 1 B at 1.34 Å and 2 Fe at 1.94 and 2.06 Å. O5 has 2 B at 1.39 and 1.40 Å (133° apart) and 1 Fe at 2.28 Å.", "Formation energy: −1.880 eV per atom, from hcp Fe (space group P6_3/mmc; LDA puts this form 160 meV per atom lower than bcc Fe), α-rhombohedral B (space group R-3m) and O₂ molecules.", "Magnetism: antiferromagnetic, with no net moment. Spins are parallel out to 3.27 Å, and opposed in all of the Fe2–Fe2 pairs at 4.42 Å and in all at 4.63 Å. The spins form alternating (011) layers, 4.6 Å apart. The moments within atomic spheres, whose radii are about 0.4 of each atom's shortest bond and so grow with it, are Fe1 ±3.28, Fe2 ±3.24, O1 ±0.12, O2 ±0.09, O3 ±0.12, O4 ±0.10 μB.", "This is the lowest state found from 40 collinear starts. On the structure relaxed from parallel spins, rougher runs with fewer k-points give the states these energies in meV per Fe, by the share of pairs that are opposed: this order (none of Fe1–Fe2 at 2.51 Å, none of Fe1–Fe1 at 3.23 Å, all of Fe2–Fe2 at 4.42 Å and half of Fe1–Fe2 at 4.74 Å), −20; none of Fe1–Fe2 at 2.51 Å, all of Fe1–Fe1 at 3.23 Å, all of Fe2–Fe2 at 4.42 Å and none of Fe1–Fe2 at 4.74 Å, −16.6; none of Fe1–Fe2 at 2.51 Å, all of Fe1–Fe1 at 3.23 Å, all of Fe2–Fe2 at 4.42 Å and half of Fe1–Fe2 at 4.74 Å, −14.7; parallel, 0; all of Fe1–Fe2 at 2.51 Å, none of Fe1–Fe1 at 3.23 Å, none of Fe2–Fe2 at 4.42 Å and all of Fe1–Fe2 at 4.74 Å, +313. With each relaxed and with the full k-points, this state lies 21 meV per Fe below parallel spins. The list leaves out further states, from −12.5 up.", "Band gap (LDA): 0.16 eV, indirect. The least direct gap is 0.32 eV. That is in the zone of the magnetic cell, which is twice as large as the crystal's primitive cell and folds its bands."]}, "run_times": {"this_calculation": ["The learned potential PET-OMat, first guess at the structure, which DFT may not use (18 atoms): 10 s on 4 vCPUs (AMD EPYC).", "LDA single point, 2 runs (18 atoms): 8 s (120 k-points, light settings) and 20 s (48 k-points, spin-polarised) on 4 vCPUs (AMD EPYC).", "LDA single point, 48 runs: from 5 s (18 atoms, 120 k-points, spin-polarised, light settings) to 49 s (36 atoms, 300 k-points, spin-polarised) on 16 vCPUs, summing to 8.7 min.", "LDA relaxation, 5 runs: from 6 s (18 atoms, 144 k-points, 2 steps) to 62 s (36 atoms, 300 k-points, spin-polarised, 6 steps) on 16 vCPUs (AMD EPYC), summing to 2.7 min.", "LDA single point with band energies, 2 runs (36 atoms, 300 k-points, spin-polarised): 40 s (bands at 37 k-points) and 63 s (bands at 227 k-points) on 16 vCPUs (AMD EPYC).", "Together these used 3.5 vCPU-hours."]}}